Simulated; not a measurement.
{"title": "Selective deposition: a molecule's loss from a full layer of aniline on amorphous MoO₃ with 4.1 OH per nm² (a model of molybdenum's native oxide), by H₂ [hydrogen]", "notation": "A star marks what is bound to the surface. Where an atom or a bond is called the face's, it may be the layer's.", "scope": "Only a few sorts of loss were searched, and “the by-product” is whatever leaves the layer. No other isomer of what leaves was searched.", "series": [{"series": "Selective deposition: a molecule's loss from a layer of aniline on each surface, by H₂ [hydrogen]", "what_changes": "the surface"}, {"series": "Selective deposition: a molecule's loss from a layer of each inhibitor on amorphous MoO₃ with 4.1 OH per nm² (a model of molybdenum's native oxide), by H₂ [hydrogen]", "what_changes": "the inhibitor"}, {"series": "Selective deposition: a molecule's loss from a layer of aniline on amorphous MoO₃ with 4.1 OH per nm² (a model of molybdenum's native oxide), by each co-reactant", "what_changes": "the co-reactant"}], "method": {"slab": "The slab is a free film of fixed area, which a learned potential quenched from the melt, gave three split water molecules on top, and annealed. r²SCAN+rVV10 then relaxed it, and found no lower form in three anneals of 2 ps from 600 K. Its lower part is held, and its back is bare. It carries a layer of C₆H₆N from aniline, held by N–Mo bonds, in place of some of the face's OH (aniline + OH* → C₆H₆N* + H₂O), with 4 in the cell, or 2.7 per nm². Learned potentials proposed that packing, and it's full by our own criterion. For each sort of loss up to three molecules were tried, from the half that the potential finds better held (or the nearest pairs, for a disulfide), and the easiest is given. A weaker one may go sooner, and the last ones later. For this record DFT relaxed all but the 43 held atoms of the slab's 149 (Mo₂₄C₂₄H₂₆N₄O₇₁), in a periodic cell of 13.00 by 13.00 Å at 120° (1.46 nm²) that is 32.5 Å high.", "dft": "Plane-wave PAW DFT, with a cutoff of 540 eV (around which the plane waves fade out), the Γ point alone, Gaussian smearing of 0.01 eV and a dipole correction. Each gas is one molecule in a box, at the same cutoff. Structures were converged on r²SCAN+rVV10's own forces, to 0.03 eV/Å unless a doubt says otherwise, by our optimiser, in which a learned potential only chooses the next point. Each energy is then a single point with a search for lower electronic states, magnetic ones included. The values in HSE06-D3(BJ), optB88-vdW and rev-vdW-DF2 are such single points on r²SCAN+rVV10's structures, and not those methods' own minima or saddles. ωB97M-V was run only where r²SCAN+rVV10 gives the slab a gap of over 1.2 eV in all the states concerned.", "search_for_poses": "The bound state is the lowest unreacted one that the searches for reactions met, so only places near the reacting sites were tried.", "search_for_reactions": "The sorts of reaction were chosen by rule, from the molecule's groups and the face's sites. Each was searched with the potential PET-MAD (PET-MAD-S 1.6, learned from r²SCAN without spin), with D3(BJ) added, from many docked starts at a few sites of each kind, by climbing from half-made bonds and by driving them. DFT followed the likeliest paths of the likeliest sorts, going by their tops and by how firmly their products are held. A product is its own path's, and a lower one may lie at another site. A saddle has a negative curvature in DFT, and was followed down on both sides. No barrier was searched for between the gas, the bound state and a path's own start. A lower path, or another reaction altogether, may exist.", "warnings": "The optimiser's points go through the program's interface for dynamics, which can warn of a trajectory's energy whenever the search jumps to an unrelated structure. A real change of electronic state at a given structure shows against its single point, and is then listed as a doubt.", "states": "All of these are r²SCAN+rVV10's, unless a key names another method. An atom's number is its place in the cell, and a bonded neighbour is any atom within about 1.3 times the sum of the covalent radii, which at a saddle can be a mere contact. Energies count from the surface before the step, with any arriving gas far away. An imaginary wavenumber is from DFT's curvature along a direction that the optimiser's model gave, so its size is a lower limit. Atoms' moments are Hirshfeld's. A slab's gap and edges are those of the whole thin slab at its k-points, surface states and underside included, so they aren't the material's own. Where a molecule has no bound empty level, its LUMO is a state of its box. The dipole is the whole cell's, and is positive where its positive end is on top. Lists of vibrations hold the other atoms still, and so can give a smaller imaginary one. Positions are those of the molecule and the atoms that hold it, with the vacuum along +z."}, "known_errors": ["This method's transition states missed our check against measurements: r²SCAN+rVV10 put 18 of 19, mostly of small molecules on silicon and metals, lower against the gas than experiments do, and was off by 0.38 eV on average (76% of their mean size, or 3.7 decades in a rate at 250 °C), and rev-vdW-DF2 by 0.30 eV (59%). A second check judged r²SCAN+rVV10's mean errors by pass marks that we fixed beforehand. Its measurements are mostly of small molecules, and its desorptions mostly of weakly bound ones, near 200 K. The 55 free-energy barriers to desorption from metals were 22% off, mostly too high, which passes, but is no better than guessing one value for all (rev-vdW-DF2 was 30% off, mostly too low, and misses). Without Au and Ag r²SCAN+rVV10's error is 32%, which would miss. The 31 on bare oxides and graphite were 18% off, which passes (rev-vdW-DF2 was 29% off, and misses). The 20 prefactors of desorption were 1.5 decades off, mostly too high, which only just passes, but is no better than guessing one value for all. The 16 free-energy barriers to a first reaction on metals were 26% off, mostly too low, which misses (rev-vdW-DF2 was 26% off, mostly too low, and misses). The 14 free-energy barriers to a layer's decomposition on metals were 51% off, mostly too high, which misses, and is no better than guessing one value for all (rev-vdW-DF2 was 50% off, and misses). The worst was four times too high, in a perfect layer that left its fragments no free site, and 3 more layers gave no value. The 10 chances that a precursor reacts at a collision were 4.2 decades off, too high in 8, which misses, and is no better than guessing one value for all (rev-vdW-DF2 was 4.0 decades off, too high in 8, and misses). About half of those references are our estimates from the dose that saturates a face, whereas the calculation is for its best site. The 12 chances that H₂ or CH₄ reacts at a collision with a metal were 1.6 decades off, too high in 12, which passes (rev-vdW-DF2 was 1.0 decades off, too high in 10, and passes). The 43 full layers' densities were 27% off, which misses. On metals the outcome was right for 42 of 43 molecules that react on heating, and 18 of 27 that leave whole, which misses. Another 5 of its slowest cases hadn't ended. No rate was checked for a precursor of Mo, Ru or Hf, on a native oxide, or for any precursor on a layer.", "Outside the rates, energies are electronic ones, extrapolated to no smearing, with no zero-point, thermal or entropy terms and no spin–orbit coupling. They hold for this slab and coverage, and the slab's size wasn't varied for this case.", "The layer is one small, perfect patch, and its neighbours' rearranging adds noise to every energy. A molecule beside a gap, a step or an earlier loss may go much sooner. One that has made further bonds to the face or to its neighbours, which this layer leaves out, may go much later.", "These are calculated steps on ideal slabs, and no forecast of whether or where a film grows, even where the methods agree. A rule that we built on such steps called 22 of 50 published cases of selective deposition rightly (44%), where always saying “no selectivity” gets 25."], "doubts": ["This is one patch of 1.5 nm² of one glass, whose sites differ from each other and from other patches'. It has a hollow about 5 Å deep. All of its Mo is Mo(VI), where a real native oxide has lower oxides and the metal beneath it, which can take or give electrons.", "Some of these results are doubtful; see the notes after them."], "binding": {"value": {"quantity": "adsorption energy, which is negative where it binds. With its sign turned it's the barrier to desorption, if none lies in the way of adsorption", "eV": {"r²SCAN+rVV10": -0.07, "HSE06-D3(BJ)": -0.08, "optB88-vdW": -0.09, "rev-vdW-DF2": -0.06}, "agreement": "The slab's 4 methods with dispersion agree on the sign, and span 0.03 eV, about a value near zero."}, "held_by": "no bond or hydrogen bond, going by distances", "shortest_distances_Å": {"its H to the face's C": 2.94}, "states": {"the surface alone": {"bonded_neighbours_Å": {"C99": "N98 1.38, C104 1.40, C100 1.41", "C115": "H121 1.08, C114 1.39, C116 1.39"}, "bader_charges_e": {"C99": 0.45, "C115": -0.02}, "gap_eV": {"r²SCAN+rVV10": 0.65, "HSE06-D3(BJ)": 1.18}, "band_edges_from_the_vacuum_eV": {"r²SCAN+rVV10": {"highest_filled": -5.26, "lowest_empty": -4.61}, "HSE06-D3(BJ)": {"highest_filled": -5.59, "lowest_empty": -4.41}}, "dipole_e_Å": 1.36}, "the free molecule": {"bonded_neighbours_Å": {"H150": "H151 0.74", "H151": "H150 0.74"}, "bader_charges_e": {"H150": 0.0, "H151": 0.0}, "homo_lumo_gap_eV": {"r²SCAN+rVV10": 10.91, "HSE06-D3(BJ)": 11.49}}, "the bound molecule": {"bonded_neighbours_Å": {"C99": "N98 1.38, C104 1.40, C100 1.41", "C115": "H121 1.08, C114 1.39, C116 1.39", "H150": "H151 0.74", "H151": "H150 0.74"}, "bader_charges_e": {"C99": 0.45, "C115": -0.02, "H150": 0.0, "H151": -0.01, "sum over the atoms from the gas": -0.01}, "gap_eV": {"r²SCAN+rVV10": 0.64, "HSE06-D3(BJ)": 1.17}, "dipole_e_Å": 1.34}}, "vibrations": {"method": "r²SCAN+rVV10, harmonic, with imaginary wavenumbers written as negative", "moving_atoms": "H2", "zero_point_energy_less_the_reactants_eV": 0.04, "wavenumbers_per_cm": [4388, 194, 166, 137, 124, 48]}, "positions_Å": "N98 5.02 11.76 17.89; C99 5.84 11.99 18.97; C100 5.94 13.29 19.50; C104 6.58 10.95 19.57; C114 0.62 12.14 18.33; C115 0.28 11.00 19.03; C116 0.88 9.78 18.71; H121 -0.45 11.05 19.83; H150 2.85 11.51 20.35; H151 3.46 11.73 20.72"}, "notes_on_the_binding": ["HSE06-D3(BJ)'s values are less sure, since the program warned of the surface alone and the bound molecule (dispersion reference change)."], "reactions": [{"sort": "the group's replacement by the co-reactant", "equation": "C₆H₆N* + H₂ → aniline + H*", "reacting_bonds": {"where_the_path's_search_began": "at a Mo atom bonded to one N and four O, for the first molecule that was tried", "bonds_to_form": ["H151–N124", "H150–Mo12"], "bonds_to_break": ["H150–H151"], "bonds_free_to_break_or_stay": ["N124–Mo12"]}, "outcome": "One saddle was found on the path.", "doubts": ["Some of these results are doubtful; see the notes after them."], "values": [{"quantity": "barrier, from the bound molecule to the highest saddle", "eV": {"r²SCAN+rVV10": 1.85, "HSE06-D3(BJ)": 2.02, "optB88-vdW": 1.89, "rev-vdW-DF2": 1.85}, "agreement": "The slab's 4 methods with dispersion span 0.17 eV, or 9% of r²SCAN+rVV10's value."}, {"quantity": "energy of the highest saddle, from the reactants apart", "eV": {"r²SCAN+rVV10": 1.78, "HSE06-D3(BJ)": 1.94, "optB88-vdW": 1.8, "rev-vdW-DF2": 1.78}, "agreement": "The slab's 4 methods with dispersion agree on the sign, and span 0.16 eV, or 9% of r²SCAN+rVV10's value."}, {"quantity": "reaction energy with all the products on the surface, from the reactants apart", "eV": {"r²SCAN+rVV10": 0.39, "HSE06-D3(BJ)": 0.38, "optB88-vdW": 0.45, "rev-vdW-DF2": 0.44}, "agreement": "The slab's 4 methods with dispersion agree on the sign, and span 0.07 eV, or 18% of r²SCAN+rVV10's value."}, {"quantity": "reaction energy with the by-product in the gas, from the reactants apart", "eV": {"r²SCAN+rVV10": 1.18, "HSE06-D3(BJ)": 1.04, "optB88-vdW": 1.42, "rev-vdW-DF2": 1.18}, "agreement": "The slab's 4 methods with dispersion agree on the sign, and span 0.38 eV, or 32% of r²SCAN+rVV10's value."}, {"quantity": "desorption energy of the by-product, which includes the surface's relaxation afterwards, with no barrier searched for", "eV": {"r²SCAN+rVV10": 0.78, "HSE06-D3(BJ)": 0.67, "optB88-vdW": 0.97, "rev-vdW-DF2": 0.73}, "agreement": "The slab's 4 methods with dispersion agree on the sign, and span 0.30 eV, or 38% of r²SCAN+rVV10's value."}], "notes": ["HSE06-D3(BJ)'s values are less sure, since the program warned of the surface before the step, the saddle, the path's end, the adsorbed complex and the surface after the step (dispersion reference change)."], "states": [{"state": "the path's start", "is": "a minimum", "energy_eV": 0.3, "lengths_Å": {"H151–N124": 3.05, "H150–Mo12": 4.06, "H150–H151": 0.74, "N124–Mo12": 1.97}}, {"state": "the saddle", "is": "a saddle", "energy_eV": 1.78, "lengths_Å": {"H151–N124": 1.39, "H150–Mo12": 2.04, "H150–H151": 0.94, "N124–Mo12": 2.22}, "angles_deg": {"H150–H151–N124": 151, "Mo12–N124–H151": 65, "H151–H150–Mo12": 79, "N124–Mo12–H150": 64}, "imaginary_wavenumber_per_cm": 1173, "bonded_neighbours_Å": {"Mo12": "O3 1.69, O22 1.71, O34 1.93, O96 2.28, H150 2.04, H151 2.07, N124 2.22", "N124": "H131 1.02, C125 1.39, Mo12 2.22", "H150": "H151 0.94, Mo12 2.04", "H151": "H150 0.94, Mo12 2.07"}, "bader_charges_e": {"Mo12": 2.62, "N124": -1.2, "H150": -0.31, "H151": 0.31}, "moments_muB": {"cell": 0.0, "Mo44": 0.18}, "gap_eV": {"r²SCAN+rVV10": 0.23, "HSE06-D3(BJ)": 0.39}, "dipole_e_Å": 1.49}, {"state": "the path's end", "is": "a minimum", "energy_eV": 0.39, "lengths_Å": {"H151–N124": 1.02, "H150–Mo12": 1.74, "H150–H151": 2.17, "N124–Mo12": 2.28}, "bonded_neighbours_Å": {"Mo12": "O3 1.68, O22 1.78, O34 1.94, O96 2.34, H150 1.74, N124 2.28", "N124": "H151 1.02, H131 1.03, C125 1.44, Mo12 2.28", "H150": "Mo12 1.74", "H151": "N124 1.02"}, "bader_charges_e": {"Mo12": 2.55, "N124": -1.17, "H150": -0.34, "H151": 0.45}, "gap_eV": {"r²SCAN+rVV10": 0.5, "HSE06-D3(BJ)": 1.01}, "dipole_e_Å": 1.5, "other_bonds_since_the_reactants": "O22–Mo75 formed"}, {"state": "the surface after the step", "is": "a minimum", "lengths_Å": {"H150–Mo12": 1.7}, "bonded_neighbours_Å": {"Mo12": "O3 1.68, O22 1.71, O34 1.96, O96 2.22, H150 1.70", "H150": "Mo12 1.70"}, "bader_charges_e": {"Mo12": 2.51, "H150": -0.25}, "gap_eV": {"r²SCAN+rVV10": 0.32, "HSE06-D3(BJ)": 0.84}, "band_edges_from_the_vacuum_eV": {"r²SCAN+rVV10": {"highest_filled": -5.38, "lowest_empty": -5.06}, "HSE06-D3(BJ)": {"highest_filled": -5.71, "lowest_empty": -4.87}}, "dipole_e_Å": 1.13}, {"state": "the leaving gas", "is": "a molecule of C₆H₇N", "lengths_Å": {"H151–N124": 1.01}, "bonded_neighbours_Å": {"N124": "H131 1.01, H151 1.01, C125 1.39", "H151": "N124 1.01"}, "bader_charges_e": {"N124": -1.15, "H151": 0.39}, "homo_lumo_gap_eV": {"r²SCAN+rVV10": 4.29, "HSE06-D3(BJ)": 5.05}}], "vibrations_at_its_top": {"method": "r²SCAN+rVV10, harmonic, with imaginary wavenumbers written as negative", "moving_atoms": "C6H8MoN", "zero_point_energy_less_the_reactants_eV": 0.11, "wavenumbers_per_cm": [3497, 3188, 3183, 3175, 3165, 3160, 1981, 1617, 1603, 1583, 1512, 1492, 1425, 1375, 1360, 1259, 1224, 1195, 1178, 1107, 1045, 1013, 1000, 987, 918, 898, 838, 833, 780, 713, 697, 631, 613, 550, 540, 464, 427, 416, 379, 305, 225, 186, 123, 105, 99, 57, 36, -1165]}, "positions_Å": {"the saddle": "O3 9.29 3.47 18.52; Mo12 9.70 4.29 17.10; O22 10.44 3.13 16.07; O34 7.97 4.57 16.30; O96 10.03 6.19 15.87; N124 11.75 4.90 17.71; C125 12.71 4.14 18.37; C126 12.37 3.34 19.48; C127 13.35 2.63 20.15; C128 14.68 2.70 19.74; C129 15.02 3.50 18.65; C130 14.06 4.22 17.97; H131 12.17 5.42 16.95; H132 11.33 3.28 19.79; H133 13.07 2.01 20.99; H134 15.43 2.11 20.24; H135 16.05 3.55 18.31; H136 14.32 4.82 17.12; H150 9.82 5.91 18.32; H151 10.72 5.65 18.28", "the surface after the step": "O3 10.05 4.53 18.25; Mo12 9.65 4.33 16.63; O22 9.86 2.67 16.26; O34 7.74 4.55 16.29; O96 9.40 6.48 16.15; H150 11.07 4.81 15.82"}, "notes_on_the_results": {"doubts": ["Another proposed path, which might be lower, came to nothing in DFT. The path has a hump, at which no saddle was found.", "The single point of the saddle has a force of 0.34 eV/Å, where the run that made its structure had 0.03. That run had no spin, and the single point has moments.", "The relaxation of the surface after the step ran out of steps, with a largest force of 0.06 eV/Å."]}}], "rates": {"about": "Rates are by transition-state theory, from each named method's energies on r²SCAN+rVV10's structures, with a value for each temperature. The spread is the range of the methods' logarithms. rev-vdW-DF2 and optB88-vdW are close kin, so their agreement shows little. Gases are ideal, with their translation, rigid rotation, symmetry number and spin. Calculated vibrations are r²SCAN+rVV10's harmonic ones, of the whole molecule and of the surface's light atoms that it engages. A small imaginary one counts as real, and any under 50 cm⁻¹ is raised to that. Every site is taken to cover 0.2 nm², to match the calculated one, to ignore its neighbours and to trap each molecule that strikes it while it's empty. Desorption follows from that by detailed balance. “At once” marks a constant over kT/h, about 10¹³ s⁻¹, where this theory fails and no spread is given. A reaction's rate is how fast an unreacted site is converted for good, if that were its only reaction. A layer's group that leaves as a molecule counts as lost only once it's in the gas. The rate includes the wait for a molecule, so it can't exceed the collisions, and methods that all reach that limit may still differ on the barrier. Tunnelling, other conformers and a weakly bound molecule's free gliding are left out, so the spread isn't the whole error. These are single steps on an ideal face, and not rates of growth.", "celsius": [150, 250, 350, 450], "gas_pressure_Pa": 10, "log10_collisions_with_a_site_per_second": [5.3, 5.2, 5.2, 5.1], "the_whole_molecule": {"vibrations": "calculated", "entropy_of_adsorption_J_per_mol_K_at_250_C_and_1_bar": -60, "desorption": {"log10_prefactor_per_second_at_250_C": 12.1, "arrhenius_activation_energy_eV_at_250_C": {"optB88-vdW": 0.0}, "log10_rate_constant_per_second": {"r²SCAN+rVV10": [12.4, 12.3, 12.3, 12.2], "rev-vdW-DF2": [12.4, 12.4, 12.3, 12.2], "optB88-vdW": [12.1, 12.1, 12.1, 12.0], "HSE06-D3(BJ)": [12.2, 12.2, 12.2, 12.2], "spread": [0.3, 0.3, 0.2, 0.2]}}, "log10_share_of_sites_taken_if_it_did_not_react": {"r²SCAN+rVV10": [-7.1, -7.1, -7.1, -7.1], "rev-vdW-DF2": [-7.1, -7.1, -7.1, -7.1], "optB88-vdW": [-6.8, -6.9, -6.9, -6.9], "HSE06-D3(BJ)": [-7.0, -7.0, -7.0, -7.0], "spread": [0.3, 0.2, 0.2, 0.2]}}, "reactions": [{"equation": "C₆H₆N* + H₂ → aniline + H*", "vibrations": "calculated", "over_its_transition_state_from_the_bound_molecule": {"log10_prefactor_per_second_at_250_C": 9.8, "arrhenius_activation_energy_eV_at_250_C": {"r²SCAN+rVV10": 1.82, "rev-vdW-DF2": 1.82, "optB88-vdW": 1.87, "HSE06-D3(BJ)": 1.99}, "log10_rate_constant_per_second": {"r²SCAN+rVV10": [-11.9, -7.8, -5.0, -2.9], "rev-vdW-DF2": [-12.0, -7.8, -5.0, -3.0], "optB88-vdW": [-12.5, -8.2, -5.3, -3.3], "HSE06-D3(BJ)": [-14.0, -9.4, -6.4, -4.1], "spread": [2.1, 1.6, 1.4, 1.2]}}, "log10_reverse_rate_constant_per_second": {"r²SCAN+rVV10": [-1.3, 1.5, 3.5, 4.9], "rev-vdW-DF2": [-0.8, 2.0, 3.8, 5.2], "optB88-vdW": [-0.9, 1.9, 3.7, 5.1], "HSE06-D3(BJ)": [-3.4, -0.2, 2.0, 3.6], "spread": [2.6, 2.2, 1.8, 1.6]}, "desorption_of_its_by_product": {"log10_prefactor_per_second_at_250_C": 18.4, "arrhenius_activation_energy_eV_at_250_C": {"r²SCAN+rVV10": 0.65, "rev-vdW-DF2": 0.6, "optB88-vdW": 0.84}, "log10_rate_constant_per_second": {"r²SCAN+rVV10": [10.6, 12.2, "at once", "at once"], "rev-vdW-DF2": [11.2, 12.6, "at once", "at once"], "optB88-vdW": [8.4, 10.4, 11.6, 12.6], "HSE06-D3(BJ)": [12.1, "at once", "at once", "at once"], "spread": [3.7, null, null, null]}}, "log10_chance_that_a_colliding_molecule_reacts_before_it_leaves": {"r²SCAN+rVV10": [-24.3, -20.1, -17.3, -15.2], "rev-vdW-DF2": [-24.4, -20.1, -17.3, -15.2], "optB88-vdW": [-24.5, -20.3, -17.4, -15.3], "HSE06-D3(BJ)": [-26.2, -21.7, -18.6, -16.3], "spread": [1.9, 1.6, 1.3, 1.1]}, "log10_rate_per_site_per_second": {"r²SCAN+rVV10": [-19.1, -14.9, -12.1, -10.0], "rev-vdW-DF2": [-19.1, -14.9, -12.1, -10.1], "optB88-vdW": [-19.3, -15.1, -12.2, -10.2], "HSE06-D3(BJ)": [-21.0, -16.5, -13.4, -11.2], "spread": [1.9, 1.6, 1.3, 1.2]}}]}, "notes_on_the_results": {"doubts": ["D3's coefficients for Mo switch near these structures, by a step of about 0.18 eV for each such atom, so HSE06-D3(BJ)'s values are less sure."]}, "run_times": ["r²SCAN+rVV10 relaxation, with the learned potential PET-MAD choosing the steps, 6 runs (137 to 151 atoms): 279 to 3,484 s each on 16 vCPUs (AMD EPYC, Intel Xeon).", "r²SCAN+rVV10 single point, with a search for lower electronic states, 8 runs (137 to 151 atoms): 272 to 1,048 s each on 16 vCPUs (AMD EPYC, Intel Xeon).", "r²SCAN+rVV10 relaxation of a molecule in the DFT code, with the learned potential PET-MAD choosing the steps, 2 runs (2 to 14 atoms): 13 to 75 s each on 8 vCPUs (AMD EPYC, Intel Xeon).", "r²SCAN+rVV10 single point of a molecule in the DFT code, with a search for lower electronic states, 2 runs (2 to 14 atoms): 18 to 140 s each on 8 vCPUs (AMD EPYC, Intel Xeon).", "search for the step's paths with the learned potential PET-MAD and D3(BJ) (151 atoms): 3,608 s on 32 vCPUs (AMD EPYC).", "r²SCAN+rVV10 search for saddles and their ends in the DFT code, with the learned potential PET-MAD choosing the steps, 2 runs (151 atoms): 8,040 to 54,123 s each on 16 vCPUs (AMD EPYC, Intel Xeon).", "anneals by molecular dynamics, and relaxations with a learned potential, and not DFT (137 atoms): 77 s on one shared H100.", "rev-vdW-DF2 single point of a molecule in the DFT code, with a search for lower electronic states, 2 runs (2 to 14 atoms): 10 to 32 s each on 8 vCPUs (AMD EPYC, Intel Xeon).", "optB88-vdW single point of a molecule in the DFT code, with a search for lower electronic states, 2 runs (2 to 14 atoms): 10 to 31 s each on 8 vCPUs (AMD EPYC, Intel Xeon).", "HSE06-D3(BJ) single point of a molecule in the DFT code, with a search for lower electronic states, 2 runs (2 to 14 atoms): 9 to 39 s each on 8 vCPUs (AMD EPYC, Intel Xeon).", "rev-vdW-DF2 single point, with a search for lower electronic states (149 atoms): 157 s on 16 vCPUs (Intel Xeon).", "optB88-vdW single point, with a search for lower electronic states (149 atoms): 262 s on 16 vCPUs (Intel Xeon).", "HSE06-D3(BJ) single point, with a search for lower electronic states (149 atoms): 1,013 s on 16 vCPUs (Intel Xeon).", "rev-vdW-DF2 single points on 4 structures in the DFT code, with a search for lower electronic states (151 atoms): 1,463 s on 16 vCPUs (Intel Xeon).", "optB88-vdW single points on 4 structures in the DFT code, with a search for lower electronic states (151 atoms): 455 s on 16 vCPUs (AMD EPYC).", "HSE06-D3(BJ) single points on 4 structures in the DFT code, with a search for lower electronic states (151 atoms): 9,401 s on 16 vCPUs (Intel Xeon).", "r²SCAN+rVV10 force constants by finite differences in the DFT code, 10 runs (137 to 151 atoms): 148 to 3,476 s each on 16 vCPUs (AMD EPYC, Intel Xeon).", "r²SCAN+rVV10 force constants by finite differences in the DFT code, 2 runs (2 to 14 atoms): 25 to 1,482 s each on 8 vCPUs (AMD EPYC, Intel Xeon)."]}